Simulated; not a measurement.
{"formula": "C12H16N4NiO4S", "space_group": "C2/c", "property": "electric field gradients and quadrupole couplings", "method": {"name": "r²SCAN+rVV10", "program": "our DFT code", "known_error": "In our tests on 74 crystals, none a known magnet or with a U, 83 quadrupole couplings lay typically 10% from the measured ones, but small ones can be far off, and in four salts with nearly degenerate d orbitals Fe's Mössbauer splittings were mostly 1.6 to 3 times too large."}, "notes": ["The gradients are for atoms at rest. Vzz is the tensor's principal value of largest size. A coupling is the size of eQVzz/h, for the isotope's tabulated quadrupole moment Q (Stone, IAEA, INDC(NDS)-0833, 2021). A site's number counts its element's sites in the structure's order.", "The gradient at Ni is less sure than the known error says. In our repeats of gradients over 0.3 × 10²¹ V/m² that passed our other checks, our DFT code's and VASP's sizes differed by over a quarter at 17 of 48 sites of Ni and 12 of 44 of Ir, against 4% of all others.", "The gradients are those of the magnetic state, whose order, uneven filling of the orbitals or slight distortion can give a site a gradient or an asymmetry that the structure's symmetry forbids. Where it makes a site's atoms differ, the largest is given. An NQR line leaves out the hyperfine field of that order, which would split it.", "Our tests had no ²H, and no ¹⁴N in a molecule. Where water or a CH₃, NH₃ or NH₄ group turns, a measured coupling is an average, and can be far smaller.", "The remaining notes are on the crystal's structure and ground state.", "Without a U, the gap in r²SCAN+rVV10 of a compound with moments on an open d shell can be several times too narrow.", "r²SCAN+rVV10 can choose the wrong magnetic order, or give one to a crystal that really has none."], "caution": "Some of these results are doubtful; see the notes after them.", "structure": {"cell": {"a": 24.624, "b": 6.065, "c": 10.43, "beta": 114.48}, "sites": [["N", "8f", 0.0642, 0.2459, 0.0106], ["N", "8f", 0.0745, 0.0987, 0.6772], ["H", "8f", 0.0584, 0.3401, 0.925], ["H", "8f", 0.0613, 0.347, 0.0866], ["H", "8f", 0.0719, 0.2596, 0.7026], ["H", "8f", 0.0752, 0.0047, 0.7592], ["H", "8f", 0.1587, 0.3144, 0.9464], ["H", "8f", 0.1752, 0.3441, 0.7412], ["H", "8f", 0.2449, 0.0591, 0.0066], ["H", "8f", 0.2537, 0.2685, 0.6572], ["Ni", "4a", 0, 0, 0], ["C", "8f", 0.1193, 0.1279, 0.0592], ["C", "8f", 0.1244, 0.056, 0.6444], ["C", "8f", 0.1634, 0.1711, 0.0125], ["C", "8f", 0.1725, 0.1978, 0.6791], ["C", "8f", 0.2115, 0.0277, 0.0467], ["C", "8f", 0.2163, 0.1565, 0.63], ["O", "8f", 0.0309, 0.1867, 0.3762], ["O", "8f", 0.0457, 0.4661, 0.2317], ["S", "4e", 0, 0.3275, 0.25]], "relaxed_in": "r²SCAN+rVV10", "starting_structure": "a measured one from the Crystallography Open Database"}, "values": {"sites": {"N1": {"Vzz_1e21_V_per_m2": -6.49, "asymmetry": 0.49, "Vzz_axis": "at 69° to the line to its nearest atom, an H", "isotope": "14N", "quadrupole_coupling_size_MHz": 3.21, "highest_NQR_line_MHz": 2.8}, "N2": {"Vzz_1e21_V_per_m2": -6.71, "asymmetry": 0.41, "Vzz_axis": "at 65° to the line to its nearest atom, an H", "isotope": "14N", "quadrupole_coupling_size_MHz": 3.32, "highest_NQR_line_MHz": 2.83}, "H1": {"Vzz_1e21_V_per_m2": 3.38, "asymmetry": 0.13, "isotope": "2H", "quadrupole_coupling_size_MHz": 0.234, "highest_NQR_line_MHz": 0.183}, "H2": {"Vzz_1e21_V_per_m2": 2.96, "asymmetry": 0.12, "isotope": "2H", "quadrupole_coupling_size_MHz": 0.205, "highest_NQR_line_MHz": 0.16}, "H3": {"Vzz_1e21_V_per_m2": 3.17, "asymmetry": 0.13, "isotope": "2H", "quadrupole_coupling_size_MHz": 0.219, "highest_NQR_line_MHz": 0.171}, "H4": {"Vzz_1e21_V_per_m2": 3.3, "asymmetry": 0.11, "isotope": "2H", "quadrupole_coupling_size_MHz": 0.228, "highest_NQR_line_MHz": 0.177}, "H5": {"Vzz_1e21_V_per_m2": 2.87, "asymmetry": 0.07, "isotope": "2H", "quadrupole_coupling_size_MHz": 0.199, "highest_NQR_line_MHz": 0.153}, "H6": {"Vzz_1e21_V_per_m2": 2.89, "asymmetry": 0.07, "isotope": "2H", "quadrupole_coupling_size_MHz": 0.2, "highest_NQR_line_MHz": 0.153}, "H7": {"Vzz_1e21_V_per_m2": 2.9, "asymmetry": 0.06, "isotope": "2H", "quadrupole_coupling_size_MHz": 0.201, "highest_NQR_line_MHz": 0.154}, "H8": {"Vzz_1e21_V_per_m2": 2.87, "asymmetry": 0.06, "isotope": "2H", "quadrupole_coupling_size_MHz": 0.198, "highest_NQR_line_MHz": 0.152}, "Ni": {"Vzz_1e21_V_per_m2": -4.46, "asymmetry": 0.95, "isotope": "61Ni", "quadrupole_coupling_size_MHz": 17.5, "highest_NQR_line_MHz": 9.96}, "C1": {"Vzz_1e21_V_per_m2": -2.63, "asymmetry": 0.31}, "C2": {"Vzz_1e21_V_per_m2": -2.59, "asymmetry": 0.3}, "C3": {"Vzz_1e21_V_per_m2": 2.29, "asymmetry": 0.27}, "C4": {"Vzz_1e21_V_per_m2": 2.48, "asymmetry": 0.24}, "C5": {"Vzz_1e21_V_per_m2": 2.69, "asymmetry": 0.14}, "C6": {"Vzz_1e21_V_per_m2": 2.74, "asymmetry": 0.09}, "O1": {"Vzz_1e21_V_per_m2": 13.7, "asymmetry": 0.18, "isotope": "17O", "quadrupole_coupling_size_MHz": 8.5, "highest_NQR_line_MHz": 2.53}, "O2": {"Vzz_1e21_V_per_m2": 13.3, "asymmetry": 0.12, "isotope": "17O", "quadrupole_coupling_size_MHz": 8.22, "highest_NQR_line_MHz": 2.46}, "S": {"Vzz_1e21_V_per_m2": 0.65, "asymmetry": 0.67, "isotope": "33S", "quadrupole_coupling_size_MHz": 1.1, "highest_NQR_line_MHz": 0.588}}}, "ground_state": {"method": "r²SCAN+rVV10", "program": "our DFT code", "energy_above_hull_meV_per_atom": 155, "magnetic_order": "ferromagnetic", "kind_of_order_is_decided_in_this_method": false}, "notes_on_the_results": {"notes": ["By Löwdin's projections, N1's p orbital along the axis of Vzz holds 1.68 electrons, and the two across it 1.28 each on average; N2's p orbital along the axis of Vzz holds 1.68 electrons, and the two across it 1.28 each on average. These counts move charge from anions to cations, so they compare only between sites with like neighbours, and to about 0.03 electron. In our tests such counts followed large changes of a gradient, but not always those of about 10%.", "Where the asymmetry is near 1, Vzz's sign and axis say little.", "The remaining notes are on the crystal's structure and ground state.", "The magnetic order is undecided, since the lowest states are too close to rank with confidence.", "The gap depends on the order: in r²SCAN+rVV10 and on the same k-points, another state, with opposed spins and no net moment, has a gap that is 0.12 eV wider."]}, "run_times": {"this_property": ["Our DFT code, r²SCAN+rVV10 single point with electric field gradients (76 atoms, 60 k-points, spin-polarised): 1.8 min on 16 vCPUs (AMD EPYC).", "Our DFT code, r²SCAN+rVV10 single point (76 atoms, 60 k-points, spin-polarised): 2.1 min on 16 vCPUs (AMD EPYC).", "Together these used 61 vCPU-minutes."]}}